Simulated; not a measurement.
{"formula": "TaOCl2", "space_group": "C2/m", "property": "effective masses", "method": {"name": "r²SCAN+rVV10 without spin–orbit coupling or phonons, as the bare bands' conductivity masses, averaged over each edge's carriers at 300 K", "program": "The DFT code and BoltzTraP2 26.3.1", "known_error": "We have no test on bands as narrow as its holes', whose masses depend strongly on the functional, and whose real carriers often hop as small polarons, while in our tests the electrons' masses of 12 semiconductors were 8% off HSE06's."}, "notes": ["The layers lie in the bc plane.", "A carrier's mass is the harmonic mean over directions.", "The distance to the next band is the least at one k-point, among the states within 0.1 eV of the edge.", "Spin–orbit coupling on its heavy atoms can change the masses markedly.", "Coordinates of k are in the reciprocal axes of the conventional cell.", "The remaining notes are on the crystal's structure and ground state.", "The gap of a halide in r²SCAN+rVV10 is typically 25 to 35% too narrow, by our tests."], "values": {"electron_mass_mₑ": 0.92, "electron_masses_by_direction_mₑ": {"along b": 0.4, "at 4° from the normal to the ab plane": 1.8, "at 4° from a": 5.8}, "electron_mass_within_layers_mₑ": 0.65, "electron_density_of_states_mass_mₑ": 1.5, "effective_density_of_conduction_states_at_300_K_per_cm3": 4.5e+19, "conduction_bottom_at": "zone-boundary point k = (1, 0, −0.5)", "distance_to_the_next_conduction_band_eV": 0.39, "hole_mass_mₑ": 19, "hole_masses_by_direction_mₑ": {"at 6° from the normal to the bc plane": 17, "along b": 19, "at 6° from c": 23}, "hole_mass_within_layers_mₑ": 21, "hole_density_of_states_mass_mₑ": 24, "effective_density_of_valence_states_at_300_K_per_cm3": 3e+21, "valence_top_at": "near k = (0.85, 0.4, 0.29)", "distance_to_the_next_valence_band_eV": 2.0}, "structure": {"cell": {"a": 12.975, "b": 3.831, "c": 6.641, "beta": 105.46}, "sites": [["Ta", "4i", -0.0002, 0, 0.2181], ["O", "4i", 0.4986, 0, 0.2303], ["Cl", "4i", 0.1348, 0, 0.569], ["Cl", "4i", 0.1562, 0, 0.0827]], "relaxed_in": "r²SCAN+rVV10", "starting_structure": "a calculated one from the Open Quantum Materials Database"}, "ground_state": {"method": "r²SCAN+rVV10", "program": "dft", "energy_above_hull_meV_per_atom": 0, "magnetic_order": "none"}, "run_times": {"this_property": ["r²SCAN+rVV10 single point with band energies, 5 runs (8 atoms, 72 k-points): from 4 s (bands at 294 k-points) to 8 s (bands at 320 k-points) on 16 vCPUs, summing to 32 s.", "r²SCAN+rVV10 single point with band energies (8 atoms, 72 k-points, bands at 1 k-point): 8 s on 4 vCPUs (Intel Xeon).", "BoltzTraP2, band interpolation and Boltzmann transport (8 atoms, 3 bands, 620 irreducible k-points): 6 s on 4 vCPUs (Intel Xeon).", "Together these used 9.5 vCPU-minutes."]}}